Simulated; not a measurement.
{"formula": "Ho5Mg24", "space_group": "I-43m", "property": "plasma frequency and Fermi velocity", "method": {"name": "r²SCAN", "program": "Our DFT code and BoltzTraP2 26.3.1", "known_error": "In our tests on 28 metals, its plasma frequencies missed the measured ones by 13% in the median and were mostly too high, most of all in the magnets Fe and FeSn, at 1.7 and 2.6 times the measured."}, "notes": ["BoltzTraP2 interpolated the bands from 220 irreducible k-points. The sums over the Fermi surface are at 300 K, without spin–orbit coupling. The plasma frequency is Drude's, unscreened. All electrons are taken to have one mean free path λ, which isn't calculated. Correlations that make electrons heavier are left out.", "The remaining notes are on the crystal's structure and ground state.", "Ho is calculated as trivalent, with its 4f electrons held in the core, so their moment and levels are left out. Its PAW file is pslibrary's, regenerated with an added f projector that was set by agreement with VASP."], "values": {"plasma_frequency_eV": 2.72, "rms_fermi_velocity_1e5_m_per_s": 3.28, "resistivity_times_mean_free_path_1e-16_ohm_m2": 25.5}, "structure": {"cell": {"a": 11.207}, "sites": [["Ho", "2a", 0, 0, 0], ["Ho", "8c", 0.1867, 0.1867, 0.1867], ["Mg", "24g", 0.0901, 0.0901, 0.7188], ["Mg", "24g", 0.1436, 0.1436, 0.4674]], "relaxed_in": "r²SCAN", "starting_structure": "a calculated one from the Materials Project"}, "ground_state": {"method": "r²SCAN", "program": "our DFT code", "energy_above_hull_meV_per_atom": 4, "magnetic_order_without_4f_moments": "none"}, "notes_on_the_results": {"notes": ["On their own k-mesh, these sums have 0.64 states per eV and atom at the Fermi level."]}, "run_times": {"this_property": ["Our DFT code, r²SCAN single point with band energies, 9 runs (29 atoms, 4×4×4 k-mesh): from 22 s (bands at 10 k-points) to 5.0 min (bands at 320 k-points) on 16 vCPUs (Intel Xeon), summing to 23 min.", "BoltzTraP2, band interpolation and Boltzmann transport, 5 runs (29 atoms, 16 bands): from 3 s (10 irreducible k-points) to 6 s (220 irreducible k-points) on 4 vCPUs (Intel Xeon), summing to 20 s.", "Together these used 6.1 vCPU-hours."]}}